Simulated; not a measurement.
{"material": "HfO2 with Be on 9.38% of the cation sites and compensating vacancies on 4.69% of the O sites, stress-free", "wanted": "its permittivity, stiffness and piezoelectric constants", "series": ["HfO2 with 3 X on cation sites and 3 anion vacancies, in a cell of 32 formula units, stress-free: the element X changes", "Fluorite oxides with 3 Be on cation sites and 3 anion vacancies, in a cell of 32 formula units, stress-free: the host changes", "HfO2 with n Be on cation sites and n anion vacancies, in a cell of 32 formula units, stress-free: the number n changes"], "method": "Plane-wave PAW DFT in our DFT code, at 0 K, in a neutral periodic cell of 32 formula units, Hf29Be3O61, with a smooth cutoff centred at 570 eV (510 in HSE06). Structures were searched with the learned potential PET-MAD, and relaxed on the forces of r²SCAN+rVV10. The cations are in one fixed quasi-random arrangement. Vacancies and guest anions are on the lowest sites that a search of each stress-free phase found. The search for the tetragonal phase leans against forms in which Hf and Zr lose their eighth bond, so such a form can lie lower. The cell's edges are relaxed and its angles held, but for the monoclinic one. Values in r²SCAN, PBEsol, LDA and HSE06 are each relaxed again in that functional, on its own lattice. Gaps are between the last filled and the first empty level on four k-points that include Γ, after a search for lower electronic states. Optical permittivities and Born charges are by perturbation theory, on k-points that our DFT code refines. The ions' harmonic response, the stiffness and the Berry phases are by finite differences on the k-point (¼, ¼, ¼), and in HSE06 on those four points.", "definitions": "Permittivities are relative and at fixed strain, stiffnesses are at fixed field, and piezoelectric constants are the proper ones. All are those of one domain, with no part from moving walls, hopping defects or a change of phase. Axes 1, 2 and 3 are x, y and z, which lie along or near each cell's a, b and c. In the polar phase a is the long axis, and c points along the polarisation as counted from the fluorite structure. The tetragonal phase has a cell like the fluorite's, and its fourfold axis is that of its largest shift, which is usually a. d33f is along c, with the plane across it clamped. A mean is a third of the trace. The effective polar frequency is that at which one vibration with all the Born charges' strength would give the ions' part of the permittivity. The shifts are means along axis 3, for a field or a strain along it, and linearity is tested only there. Coordinations are Hoppe's effective ones.", "known_errors": ["Mean errors of r²SCAN+rVV10 against measurements at room temperature, with marks that were set beforehand: monoclinic and polar fluorites' static permittivity, 17% on 4 values (mark 25%); bulk yttria-stabilised zirconia's static permittivity, 21% on 4 values (mark 20%) and 44% on 1 change with doping, which misses; doped tetragonal and cubic films' static permittivity, 41% on 6 values (mark 25%), which misses; yttria-stabilised zirconia's optical permittivity, 9% on 1 value (mark 10%).", "For HfO2 and its alloys alone, the sizes were off by these amounts: static permittivity −31 to +145% (8 values).", "For ZrO2 and its alloys alone, the sizes were off by these amounts: static permittivity −11 to +27% (6 values); optical permittivity +9% (1 value).", "Laboratories differ by up to about half on these permittivities. Stiffnesses, piezoelectric constants, strained films and uncompensated vacancies weren't checked against measurements.", "Against denser k-meshes, in one or two doped cells, the semilocal permittivities, stiffnesses and e33 moved by 0.2% at most, and the shears' e by under 2%, but the one k-point splits tetragonal HfO2's two equal principal values by up to 6%.", "In 16 polar cells VASP, along our DFT code's patterns of shifts, differed on average by 2.9% in the ions' part of ε33, 3.7% in e33 and 0.6% in C33.", "In 3 doped hafnias, the standard deviation between two or three quasi-random arrangements was 0 to 2% in the monoclinic phase's mean static permittivity, 1 to 5% in the polar one's, 18 to 39% in the tetragonal one's and 7 to 43% in e33.", "In 5 doped zirconias, the standard deviation between two or three quasi-random arrangements was 0 to 1% in the monoclinic phase's mean static permittivity, 1 to 10% in the polar one's, 2 to 7% in the tetragonal one's and 3 to 32% in e33."], "doubts": ["Some of these results are doubtful; see the notes after them."], "phases": {"polar orthorhombic (Pca2₁)": {"mean_static_permittivity": {"r²SCAN+rVV10": 22.0, "r²SCAN": 22.6, "PBEsol": 23.0, "LDA": 22.2, "HSE06": 22.1}, "static_permittivity_11_22_33": {"r²SCAN+rVV10": [19.0, 22.1, 25.0], "r²SCAN": [19.4, 22.8, 25.6], "PBEsol": [20.0, 23.4, 25.6], "LDA": [19.2, 22.3, 25.0], "HSE06": [18.8, 22.0, 25.5]}, "mean_optical_permittivity": {"r²SCAN+rVV10": 4.51, "r²SCAN": 4.49, "PBEsol": 4.89, "LDA": 4.91, "HSE06": 4.21}, "e33_C_per_m2": {"r²SCAN+rVV10": -0.71, "r²SCAN": -0.74, "PBEsol": -0.75, "LDA": -0.73, "HSE06": -0.78}, "e31_C_per_m2": {"r²SCAN+rVV10": -0.65, "r²SCAN": -1.01, "PBEsol": -0.69, "LDA": -0.21, "HSE06": -1.13}, "e32_C_per_m2": {"r²SCAN+rVV10": -0.88, "r²SCAN": -0.97, "PBEsol": -0.84, "LDA": -0.7, "HSE06": -0.95}, "e15_C_per_m2": {"r²SCAN+rVV10": 0.03, "r²SCAN": -0.06, "PBEsol": -0.01, "LDA": 0.12, "HSE06": -0.1}, "e24_C_per_m2": {"r²SCAN+rVV10": 0.59, "r²SCAN": 0.54, "PBEsol": 0.59, "LDA": 0.67, "HSE06": 0.44}, "d33_pm_per_V": {"r²SCAN+rVV10": -1.1, "r²SCAN": -1.0, "PBEsol": -1.3, "LDA": -1.6, "HSE06": -1.1}, "d31_pm_per_V": {"r²SCAN+rVV10": -1.0, "r²SCAN": -2.4, "PBEsol": -1.1, "LDA": 0.6, "HSE06": -3.0}, "d32_pm_per_V": {"r²SCAN+rVV10": -1.8, "r²SCAN": -1.7, "PBEsol": -1.7, "LDA": -1.6, "HSE06": -1.6}, "d15_pm_per_V": {"r²SCAN+rVV10": 0.8, "r²SCAN": -0.7, "PBEsol": 0.1, "LDA": 2.2, "HSE06": -1.5}, "d24_pm_per_V": {"r²SCAN+rVV10": 9.3, "r²SCAN": 8.5, "PBEsol": 9.8, "LDA": 10.9, "HSE06": 6.9}, "d33f_pm_per_V": {"r²SCAN+rVV10": -1.98, "r²SCAN": -2.13, "PBEsol": -2.21, "LDA": -1.98, "HSE06": -2.34}, "C11_C22_C33_GPa": {"r²SCAN+rVV10": [338, 376, 376], "r²SCAN": [318, 369, 368], "PBEsol": [322, 357, 355], "LDA": [352, 380, 378], "HSE06": [306, 369, 365]}, "C23_C13_C12_GPa": {"r²SCAN+rVV10": [121, 113, 124], "r²SCAN": [116, 102, 115], "PBEsol": [116, 109, 119], "LDA": [128, 126, 135], "HSE06": [111, 93, 108]}, "C44_C55_C66_GPa": {"r²SCAN+rVV10": [68, 62, 87], "r²SCAN": [68, 59, 84], "PBEsol": [64, 60, 82], "LDA": [66, 64, 88], "HSE06": [69, 56, 83]}, "Hill_bulk_and_shear_moduli_GPa": {"r²SCAN+rVV10": [200, 88], "r²SCAN": [190, 86], "PBEsol": [191, 83], "LDA": [209, 88], "HSE06": [183, 85]}, "gap_eV": {"r²SCAN+rVV10": 4.59, "r²SCAN": 4.64, "PBEsol": 4.07, "LDA": 4.05, "HSE06": 5.78}, "lattice_constants_A": {"r²SCAN+rVV10": [5.198, 5.035, 5.019], "r²SCAN": [5.216, 5.047, 5.033], "PBEsol": [5.196, 5.035, 5.019], "LDA": [5.145, 4.994, 4.976], "HSE06": [5.217, 5.051, 5.036]}, "what_explains_them_in_r²SCAN+rVV10": {"volume_per_cation_site_A3": 32.84, "density_g_per_cm3": 9.765, "by_element": {"Be": {"coordination": 3.6, "bond_A": 1.644, "bader_charge_e": 1.77, "mean_born_charge_e": 2.11, "shift_against_O_pm_per_MV_per_cm": 0.34, "shift_against_O_pm_per_percent_of_strain": 0.68}, "Hf": {"coordination": 6.4, "bond_A": 2.116, "bader_charge_e": 2.72, "mean_born_charge_e": 5.1, "shift_against_O_pm_per_MV_per_cm": 0.92, "shift_against_O_pm_per_percent_of_strain": -0.67}, "O": {"coordination": 3.0, "bond_A": 2.05, "bader_charge_e": -1.38, "mean_born_charge_e": -2.53}}, "largest_shear_stress_that_the_held_shape_leaves_GPa": 1.7, "anions'_mean_polar_shift_A": 0.241, "vacancies'_and_guest_anions'_sites": [{"what": "anion vacancy", "bonded_sites": ["Be", "Hf", "Hf"], "nearest_dopant_A": 2.1, "nearest_vacancy_A": 3.0}, {"what": "anion vacancy", "bonded_sites": ["Be", "Be", "Hf", "Hf"], "nearest_dopant_A": 2.1, "nearest_vacancy_A": 3.1}, {"what": "anion vacancy", "bonded_sites": ["Hf", "Hf", "Hf"], "nearest_dopant_A": 3.5, "nearest_vacancy_A": 3.0}], "effective_polar_frequency_per_cm": 294, "ions'_part_of_the_permittivity_33": {"linear": 20.5, "between fields of ±1 MV/cm": 20.6}, "with_the_ions_clamped": {"e33_C_per_m2": 0.49, "C33_GPa": 448}, "ions'_part_of_e33_C_per_m2": {"linear": -1.2, "between strains of ±0.5%": -1.2}}}, "tetragonal (P4₂/nmc)": {"mean_static_permittivity": {"r²SCAN+rVV10": 28.1, "r²SCAN": 29.5, "PBEsol": 27.1, "LDA": 25.3, "HSE06": 26.9}, "static_permittivity's_principal_values": {"r²SCAN+rVV10": [19.4, 24.4, 40.5], "r²SCAN": [19.7, 24.4, 44.5], "PBEsol": [20.4, 24.9, 36.0], "LDA": [19.8, 24.9, 31.2], "HSE06": [19.2, 23.0, 38.5]}, "mean_optical_permittivity": {"r²SCAN+rVV10": 4.47, "r²SCAN": 4.44, "PBEsol": 4.83, "LDA": 4.86, "HSE06": 4.18}, "Hill_bulk_and_shear_moduli_GPa": {"r²SCAN+rVV10": [190, 63]}, "gap_eV": {"r²SCAN+rVV10": 4.79, "r²SCAN": 4.83, "PBEsol": 4.26, "LDA": 4.22, "HSE06": 6.01}, "lattice_constants_A": {"r²SCAN+rVV10": [5.044, 5.055, 5.164], "r²SCAN": [5.058, 5.07, 5.183], "PBEsol": [5.043, 5.058, 5.162], "LDA": [5.0, 5.012, 5.11], "HSE06": [5.061, 5.073, 5.181]}, "share_of_Hf_and_Zr_with_eight_bonds_of_those_that_vacancies_allow": {"r²SCAN+rVV10": 0.39, "r²SCAN": 0.33, "PBEsol": 0.39, "LDA": 0.39, "HSE06": 0.33}, "what_explains_them_in_r²SCAN+rVV10": {"volume_per_cation_site_A3": 32.92, "density_g_per_cm3": 9.741, "by_element": {"Be": {"coordination": 3.5, "bond_A": 1.605, "bader_charge_e": 1.76, "mean_born_charge_e": 1.96, "shift_against_O_pm_per_MV_per_cm": 0.6}, "Hf": {"coordination": 6.4, "bond_A": 2.121, "bader_charge_e": 2.73, "mean_born_charge_e": 5.1, "shift_against_O_pm_per_MV_per_cm": 0.61}, "O": {"coordination": 3.0, "bond_A": 2.053, "bader_charge_e": -1.38, "mean_born_charge_e": -2.52}}, "largest_shear_stress_that_the_held_shape_leaves_GPa": 0.8, "anions'_mean_tetragonal_shift_along_a_b_c_A": [0.08, 0.05, 0.26], "vacancies'_and_guest_anions'_sites": [{"what": "anion vacancy", "bonded_sites": ["Be", "Hf", "Hf", "Hf"], "nearest_dopant_A": 2.1, "nearest_vacancy_A": 5.7}, {"what": "anion vacancy", "bonded_sites": ["Be", "Hf", "Hf", "Hf"], "nearest_dopant_A": 2.1, "nearest_vacancy_A": 5.7}, {"what": "anion vacancy", "bonded_sites": ["Be", "Hf", "Hf", "Hf"], "nearest_dopant_A": 2.1, "nearest_vacancy_A": 5.7}], "effective_polar_frequency_per_cm": 251, "ions'_part_of_the_permittivity_33": {"linear": 15.3, "between fields of ±1 MV/cm": 15.3}}}, "monoclinic (P2₁/c)": {"mean_static_permittivity": {"r²SCAN+rVV10": 15.8, "r²SCAN": 16.2, "PBEsol": 16.7, "LDA": 16.0, "HSE06": 15.6}, "static_permittivity's_principal_values": {"r²SCAN+rVV10": [13.9, 16.4, 17.2], "r²SCAN": [14.3, 16.8, 17.6], "PBEsol": [14.7, 17.3, 18.2], "LDA": [14.0, 16.5, 17.4], "HSE06": [13.9, 16.1, 16.9]}, "mean_optical_permittivity": {"r²SCAN+rVV10": 4.34, "r²SCAN": 4.31, "PBEsol": 4.68, "LDA": 4.72, "HSE06": 4.04}, "Hill_bulk_and_shear_moduli_GPa": {"r²SCAN+rVV10": [183, 89]}, "gap_eV": {"r²SCAN+rVV10": 4.04, "r²SCAN": 4.14, "PBEsol": 3.67, "LDA": 3.59, "HSE06": 5.26}, "lattice_constants_A": {"r²SCAN+rVV10": [5.277, 5.099, 5.144], "r²SCAN": [5.3, 5.119, 5.149], "PBEsol": [5.279, 5.103, 5.144], "LDA": [5.228, 5.055, 5.106], "HSE06": [5.304, 5.131, 5.147]}, "what_explains_them_in_r²SCAN+rVV10": {"angles_deg": [90.0, 90.0, 99.1], "volume_per_cation_site_A3": 34.16, "density_g_per_cm3": 9.386, "by_element": {"Be": {"coordination": 3.0, "bond_A": 1.553, "bader_charge_e": 1.76, "mean_born_charge_e": 2.01, "shift_against_O_pm_per_MV_per_cm": 0.29}, "Hf": {"coordination": 6.5, "bond_A": 2.116, "bader_charge_e": 2.72, "mean_born_charge_e": 5.03, "shift_against_O_pm_per_MV_per_cm": 0.48}, "O": {"coordination": 3.0, "bond_A": 2.037, "bader_charge_e": -1.38, "mean_born_charge_e": -2.49}}, "largest_shear_stress_that_the_held_shape_leaves_GPa": 0.2, "vacancies'_and_guest_anions'_sites": [{"what": "anion vacancy", "bonded_sites": ["Be", "Hf", "Hf"], "nearest_dopant_A": 2.0, "nearest_vacancy_A": 2.8}, {"what": "anion vacancy", "bonded_sites": ["Be", "Be", "Hf", "Hf"], "nearest_dopant_A": 2.1, "nearest_vacancy_A": 5.4}, {"what": "anion vacancy", "bonded_sites": ["Be", "Hf", "Hf"], "nearest_dopant_A": 2.1, "nearest_vacancy_A": 2.8}], "effective_polar_frequency_per_cm": 355, "ions'_part_of_the_permittivity_33": {"linear": 11.9, "between fields of ±1 MV/cm": 12.0}}}}, "changes": {"from": "HfO2, stress-free", "the polar phase's mean static permittivity": {"r²SCAN+rVV10": 1.1, "r²SCAN": 1.0, "PBEsol": 0.7, "LDA": 1.1, "HSE06": 1.3, "methods_agree_on_the_sign": "yes"}, "the polar phase's e33, in C/m²": {"r²SCAN+rVV10": 0.69, "r²SCAN": 0.53, "PBEsol": 0.59, "LDA": 0.74, "HSE06": 0.52, "methods_agree_on_the_sign": "yes"}, "the polar phase's d33 with its plane clamped, in pm/V": {"r²SCAN+rVV10": 1.44, "r²SCAN": 0.97, "PBEsol": 1.21, "LDA": 1.66, "HSE06": 0.77, "methods_agree_on_the_sign": "yes"}, "the tetragonal phase's mean static permittivity": {"r²SCAN+rVV10": -51.5, "r²SCAN": -92.6, "PBEsol": -58.3, "LDA": -30.9, "HSE06": -54.4, "methods_agree_on_the_sign": "yes"}, "the monoclinic phase's mean static permittivity": {"r²SCAN+rVV10": -1.5, "r²SCAN": -1.4, "PBEsol": -1.5, "LDA": -1.5, "HSE06": -1.4, "methods_agree_on_the_sign": "yes"}}, "r²SCAN+rVV10_structure_of_the_polar_phase": {"cell_A": [[10.396, 0.0, 0.0], [0.0, 10.07, 0.0], [0.0, 0.0, 10.038]], "fractional_positions": {"Be": "0.0462 0.9703 0.0512; 0.8027 0.5536 0.7655; 0.4465 0.5834 0.4911", "Hf": "0.9832 0.9886 0.5035; 0.0172 0.7760 0.7691; 0.0138 0.7584 0.2497; 0.9796 0.4953 0.9975; 0.9762 0.4945 0.5055; 0.9933 0.2648 0.7461; 0.0197 0.2515 0.2459; 0.7624 0.9782 0.7471; 0.7650 0.9733 0.2488; 0.7433 0.7400 0.9769; 0.7343 0.7372 0.5043; 0.7591 0.4859 0.2505; 0.7408 0.2758 0.9662; 0.7583 0.2336 0.4672; 0.4961 0.9823 0.0004; 0.4865 0.9868 0.5021; 0.5108 0.7432 0.7436; 0.5205 0.7444 0.2451; 0.4812 0.4781 0.9931; 0.4755 0.2487 0.7270; 0.5125 0.2704 0.2665; 0.2628 0.9900 0.7630; 0.2740 0.9931 0.2544; 0.2410 0.7521 0.0073; 0.2244 0.7607 0.5050; 0.2557 0.4942 0.7474; 0.2655 0.4871 0.2570; 0.2244 0.2460 0.0000; 0.2276 0.2630 0.5046", "O": "0.8617 0.8714 0.8751; 0.8835 0.8526 0.6311; 0.8612 0.8506 0.3777; 0.9161 0.9032 0.1292; 0.9164 0.6299 0.8533; 0.8181 0.5843 0.6031; 0.9232 0.5986 0.3384; 0.8236 0.5977 0.0917; 0.8468 0.4080 0.8475; 0.8778 0.3356 0.5980; 0.8741 0.3583 0.3527; 0.8840 0.3394 0.1008; 0.8416 0.1490 0.8345; 0.8172 0.0760 0.5761; 0.9127 0.1045 0.3406; 0.6131 0.8835 0.8637; 0.6329 0.8840 0.6176; 0.6134 0.8876 0.3679; 0.6530 0.8712 0.1165; 0.6781 0.6402 0.8157; 0.5587 0.6525 0.5634; 0.6812 0.6494 0.3270; 0.5705 0.6441 0.0684; 0.5916 0.3475 0.8553; 0.6295 0.3791 0.3859; 0.6324 0.3855 0.1172; 0.5874 0.1660 0.5826; 0.6771 0.1455 0.2994; 0.6341 0.1203 0.0296; 0.3669 0.8510 0.8795; 0.3811 0.8608 0.6301; 0.3636 0.8595 0.3829; 0.3974 0.8548 0.1299; 0.4244 0.5849 0.8247; 0.3186 0.6011 0.5748; 0.4289 0.5905 0.3350; 0.3230 0.5854 0.0806; 0.3433 0.3559 0.8746; 0.3633 0.3632 0.6231; 0.3574 0.3441 0.3695; 0.3881 0.3485 0.1230; 0.4342 0.0875 0.8312; 0.3335 0.1062 0.5921; 0.4363 0.0937 0.3306; 0.3334 0.0921 0.0756; 0.1138 0.9042 0.8986; 0.1329 0.9003 0.6346; 0.1102 0.8926 0.3787; 0.1544 0.8823 0.1366; 0.1766 0.6610 0.8312; 0.0654 0.6599 0.5867; 0.1780 0.6560 0.3297; 0.0709 0.6541 0.0806; 0.0981 0.3906 0.8741; 0.1185 0.3965 0.6281; 0.1139 0.3919 0.3772; 0.1340 0.3833 0.1254; 0.1657 0.1560 0.8229; 0.0654 0.1532 0.5816; 0.1759 0.1496 0.3316; 0.0679 0.1292 0.0816"}}, "notes_on_the_results": {"doubts": ["In every method the polar cell lies 25 to 28% of the way from the pure phase to the tetragonal phase, so its piezoelectric constants can be far from an undistorted one's.", "Of two searches for the stress-free polar phase, before any neutral vacancy was added, the less distorted cell was kept, which lay 26% of the way to another phase or variant. The other, at 36%, was 3 meV per formula unit lower in r²SCAN+rVV10.", "In every method the tetragonal cell has distorted with the cell's own period, and only 33 to 39% of the Hf and Zr that could have eight bonds keep them. That can halve its permittivity."]}, "run_times": ["one phase's search with PET-MAD, and its r²SCAN+rVV10 relaxations in our DFT code, 6 runs (93 atoms): 883 to 5,359 s each on 8 vCPUs (AMD EPYC).", "r²SCAN+rVV10 relaxations and responses to fields and strains, for 3 phases, in our DFT code (93 atoms): 2,935 s on 16 vCPUs (AMD EPYC).", "the phases relaxed again in r²SCAN, in our DFT code, with steps from PET-MAD (93 atoms): 206 s on 8 vCPUs (AMD EPYC).", "r²SCAN relaxations and responses to fields and strains, for 3 phases, in our DFT code (93 atoms): 1,915 s on 16 vCPUs (AMD EPYC).", "the phases relaxed again in PBEsol, in our DFT code, with steps from PET-MAD (93 atoms): 159 s on 8 vCPUs (AMD EPYC).", "PBEsol relaxations and responses to fields and strains, for 3 phases, in our DFT code (93 atoms): 1,386 s on 16 vCPUs (AMD EPYC).", "the phases relaxed again in LDA, in our DFT code, with steps from PET-MAD (93 atoms): 176 s on 8 vCPUs (AMD EPYC).", "LDA relaxations and responses to fields and strains, for 3 phases, in our DFT code (93 atoms): 1,623 s on 16 vCPUs (AMD EPYC).", "HSE06 relaxations and responses to fields and strains, for 3 phases, in our DFT code (93 atoms): 516 s on one H200."]}